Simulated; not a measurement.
{"formula": "ZrRhPtIn", "space_group": "I-4m2", "property": "Bader charges", "method": {"name": "r²SCAN, with Bader's analysis of the density", "program": "our DFT code", "known_error": "In our tests on over 100 crystals, our DFT code's and VASP's mean charges of an element differed by 0.01 e in the median, and by about 0.3 e at most, in perchlorates, where our DFT code's match a calculation with all the electrons."}, "notes": ["A Bader charge is not an oxidation state: in a salt it's usually smaller, and in an alloy it also counts how the atoms share the space.", "Our own script averages the atoms' charges, and gives any maximum of the density on a bond between two like atoms of a non-metal or metalloid to those atoms.", "Electrons between the atoms, as in an electride, count as an atom's unless the density has a maximum there.", "The values leave out spin–orbit coupling."], "structure": {"cell": {"a": 4.252, "c": 7.645}, "sites": [["Zr", "2a", 0, 0, 0], ["Rh", "2c", 0, 0.5, 0.25], ["Pt", "2d", 0, 0.5, 0.75], ["In", "2b", 0, 0, 0.5]], "relaxed_in": "r²SCAN", "starting_structure": "a calculated one from the Alexandria database"}, "values": {"mean_charges_e": {"Zr": 1.72, "Rh": -0.84, "Pt": -1.32, "In": 0.44}, "mean_basin_volumes_Å3": {"Zr": 12.8, "Rh": 18.8, "Pt": 21.6, "In": 15.9}}, "ground_state": {"method": "r²SCAN", "program": "our DFT code", "energy_above_hull_meV_per_atom": 38, "magnetic_order": "none"}, "run_times": {"this_property": ["Our DFT code, r²SCAN single point with Bader charges (4 atoms, 3,456 k-points): 31 s on 4 vCPUs (AMD EPYC)."]}}